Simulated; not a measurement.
{"formula": "TbPdGa", "space_group": "Pnma", "property": "orbital make-up of the electronic states", "method": {"name": "r²SCAN, with Löwdin's projections of the states", "program": "our DFT code", "known_error": "In our tests on 61 crystals, our DFT code and VASP agreed within 0.05 eV on a centre and 1 point on a share nine times in ten, but another choice of orbitals often changes a share by 10 to 60% of itself, and typically moves a centre by 0.1 eV, or by 0.3 for an early metal's d and 0.7 for a metal's p."}, "notes": ["Our DFT code projects the states on free atoms' orbitals, made orthogonal by Löwdin's method, and our own script averages over energy, so counts and shares are approximate.", "A shell's centre is the mean energy of the middle 80% of its filled states, over all its element's atoms, and its marks are the means around their 10% and 90% points. Its count includes its share of the bonds, so a formally empty shell has one too.", "Energies are from the Fermi level, and states are counted down to −12 eV, or −17 for Tb 5d, Ga 4s and Ga 4p. A shell may have gaps between its marks, so its centre is a mean and needn't be a level. Weight in a distant band can pull a mark far out, and the centre too.", "Densities of states are of both spins, and are converged to about 5%, except beside narrow peaks and in dips. Those at the Fermi level are averaged over about 0.1 eV, so beside a steep edge they take in its tail.", "The rest of the states lies in shells that aren't named, such as most elements' outer s, or in no orbital, as between the atoms. Most metals' empty p shells aren't projected on, so their neighbours' counts and shares take in part of that weight.", "The d shell of Tb is wide enough to take in part of the neighbours' states, so its weight in the filled states and at the Fermi level can be too high.", "The remaining notes are on the crystal's structure and ground state.", "Tb is calculated as trivalent, with its 4f electrons held in the core, so their moment and levels are left out. Its PAW file is pslibrary's, regenerated with an added f projector that was set by agreement with VASP."], "caution": "The crystal's structure or ground state is in some doubt; see the notes after the results.", "structure": {"cell": {"a": 6.971, "b": 4.464, "c": 7.555}, "sites": [["Tb", "4c", 0.0182, 0.25, 0.1997], ["Pd", "4c", 0.2865, 0.25, 0.9067], ["Ga", "4c", 0.1785, 0.25, 0.5783]], "relaxed_in": "r²SCAN", "starting_structure": "a calculated one from the Materials Project"}, "values": {"filled_shells": {"Tb 5d": {"electrons_per_atom": 2.0, "centre_eV": -2.5, "lower_mark_eV": -6.2, "upper_mark_eV": -0.4}, "Pd 4d": {"electrons_per_atom": 9.2, "centre_eV": -3.58, "lower_mark_eV": -4.5, "upper_mark_eV": -2.5}, "Ga 4s": {"electrons_per_atom": 1.2, "centre_eV": -6.62, "lower_mark_eV": -8.1, "upper_mark_eV": -2.0}, "Ga 4p": {"electrons_per_atom": 2.3, "centre_eV": -2.46, "lower_mark_eV": -4.9, "upper_mark_eV": -0.3}}, "states_at_the_fermi_level_per_eV_per_atom": 0.55, "mean_states_per_eV_per_atom_in_ranges_from_the_fermi_level": {"−1.5 to 0 eV": 0.51, "−0.3 to 0 eV": 0.52, "0 to 0.3 eV": 0.56, "0 to 1.5 eV": 0.59}, "shares_at_the_fermi_level_percent": {"Ga 4p": 40, "Tb 5d": 38, "Pd 4d": 11, "Ga 4s": 3, "the rest": 9}, "states_at_the_fermi_level_per_eV_per_atom_of_its_element": {"Tb 5d": 0.62, "Pd 4d": 0.18, "Ga 4s": 0.042, "Ga 4p": 0.66}}, "ground_state": {"method": "r²SCAN", "program": "our DFT code", "energy_above_hull_meV_per_atom": 0, "magnetic_order_without_4f_moments": "none"}, "notes_on_the_results": {"notes": ["Within 1.5 eV of the Fermi level the density of states, per eV and atom and averaged over about 0.1 eV, is highest (0.83) at +1.25 eV. Within 1.5 eV of the Fermi level it is lowest (0.28) at −1.45 eV.", "The remaining notes are on the crystal's structure and ground state.", "Learned potentials relaxed some other structures of this formula and put them higher, and DFT didn't calculate them, so one may still be lower."]}, "run_times": {"this_property": ["Our DFT code, r²SCAN single point with density of states (12 atoms, 200 k-points, 1,350-point k-mesh for the density of states): 37 s on 16 vCPUs (AMD EPYC)."]}}